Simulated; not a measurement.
{"formula": "C4H7ON", "space_group": "P-1", "property": "effective masses", "method": {"name": "r²SCAN+rVV10 without spin–orbit coupling or phonons, as the bare bands' conductivity masses, averaged over each edge's carriers at 300 K", "program": "The DFT code and BoltzTraP2 26.3.1"}, "notes": ["A carrier's mass is the harmonic mean over directions.", "The distance to the next band is the least at one k-point, among the states within 0.1 eV of the edge.", "Coordinates of k are in the reciprocal axes of the conventional cell.", "The remaining notes are on the crystal's structure and ground state.", "In a crystal of molecules, the gap in r²SCAN+rVV10 was typically 35 to 45% narrower than by G₀W₀ in our tests."], "caution": "Some of these results are doubtful; see the notes after them.", "structure": {"cell": {"a": 4.809, "b": 6.303, "c": 7.271, "alpha": 84.56, "beta": 74.54, "gamma": 71.43}, "sites": [["C", "2i", 0.1359, 0.1268, 0.3003], ["C", "2i", 0.1149, 0.4866, 0.695], ["C", "2i", 0.1994, 0.4842, 0.1775], ["C", "2i", 0.3293, 0.2327, 0.1379], ["H", "2i", 0.0887, -0.0155, 0.2544], ["H", "2i", 0.187, 0.5892, 0.0499], ["H", "2i", 0.245, 0.0723, 0.4179], ["H", "2i", 0.3045, 0.1986, -0.0003], ["H", "2i", 0.3261, 0.5441, 0.2547], ["H", "2i", 0.3304, 0.7053, 0.5379], ["H", "2i", 0.4316, 0.8352, 0.8635], ["O", "2i", 0.3139, 0.3052, 0.6493], ["N", "2i", 0.1426, 0.6893, 0.6387]], "relaxed_in": "r²SCAN+rVV10", "starting_structure": "a measured one from the Crystallography Open Database"}, "values": {"electron_mass_mₑ": 5.0, "electron_masses_by_direction_mₑ": {"at 13° from the normal to the bc plane": 2.3, "at 18° from [01−1]": 11, "at 7° from [011]": 16}, "electron_density_of_states_mass_mₑ": 8.2, "effective_density_of_conduction_states_at_300_K_per_cm3": 5.9e+20, "conduction_bottom_at": "zone-boundary point k = (0.5, 0, 0)", "distance_to_the_next_conduction_band_eV": 0.3, "hole_mass_mₑ": 7.5, "hole_masses_by_direction_mₑ": {"at 15° from [11−1]": 4.0, "at 20° from the normal to the ac plane": 9.6, "at 14° from [101]": 22}, "hole_density_of_states_mass_mₑ": 9.1, "effective_density_of_valence_states_at_300_K_per_cm3": 6.9e+20, "valence_top_at": "zone-boundary point k = (0.5, 0.5, 0)", "distance_to_the_next_valence_band_eV": 0.02}, "ground_state": {"method": "r²SCAN+rVV10", "program": "dft", "energy_above_hull_meV_per_atom": 101, "magnetic_order": "none"}, "notes_on_the_results": {"notes": ["HSE06 puts the valence top at zone-boundary point k = (0, 0, 0.5), so the holes' masses may differ from these.", "The remaining notes are on the crystal's structure and ground state.", "Its volume ends 7% smaller and its cell's c ends 6% shorter than in the measured structure from which it began. The calculation leaves out thermal and zero-point expansion."], "on_the_method": {"known_error": "We have no test on crystals of molecules or on bands as narrow as its electrons' and holes', whose masses depend strongly on the functional, and whose real carriers often hop as small polarons."}}, "run_times": {"this_property": ["r²SCAN+rVV10 single point with band energies, 5 runs (26 atoms, 60 k-points): from 6 s (bands at 158 k-points) to 14 s (bands at 320 k-points) on 16 vCPUs (AMD EPYC), summing to 47 s.", "BoltzTraP2, band interpolation and Boltzmann transport (26 atoms, 6 bands, 497 irreducible k-points): 13 s on 4 vCPUs (AMD EPYC).", "Together these used 13 vCPU-minutes."]}}